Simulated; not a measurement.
{"formula": "La2MgRh4Ge3", "space_group": "P-4m2", "property": "electric field gradients and quadrupole couplings", "method": {"name": "r²SCAN", "program": "dft", "known_error": "In our tests on 74 crystals, 83 quadrupole couplings of various elements lay typically 10% from the measured ones, and within 25% four times in five, though small ones can be far off."}, "notes": ["The gradients are for atoms at rest. Vzz is the tensor's principal value of largest size. A coupling is the size of eQVzz/h, for the isotope's tabulated quadrupole moment Q (Stone, IAEA, INDC(NDS)-0833, 2021). A site's number counts its element's sites in the structure's order."], "caution": "Some of these results are doubtful; see the notes after them.", "structure": {"cell": {"a": 4.207, "c": 10.647}, "sites": [["La", "2g", 0, 0.5, 0.2521], ["Mg", "1a", 0, 0, 0], ["Rh", "1c", 0.5, 0.5, 0.5], ["Rh", "1d", 0, 0, 0.5], ["Rh", "2g", 0, 0.5, 0.8581], ["Ge", "1b", 0.5, 0.5, 0], ["Ge", "2g", 0, 0.5, 0.6234]], "relaxed_in": "r²SCAN", "starting_structure": "a calculated one from the Alexandria database"}, "values": {"sites": {"La": {"Vzz_1e21_V_per_m2": -4.58, "asymmetry": 0.91, "Vzz_axis": "at right angles to c", "isotope": "139La", "quadrupole_coupling_size_MHz": 22.8, "highest_NQR_line_MHz": 4.45}, "Mg": {"Vzz_1e21_V_per_m2": 0.27, "asymmetry": 0.0, "isotope": "25Mg", "quadrupole_coupling_size_MHz": 1.3, "highest_NQR_line_MHz": 0.389}, "Rh1": {"Vzz_1e21_V_per_m2": 1.2, "asymmetry": 0.0}, "Rh2": {"Vzz_1e21_V_per_m2": 1.07, "asymmetry": 0.0}, "Rh3": {"Vzz_1e21_V_per_m2": 10.4, "asymmetry": 0.18}, "Ge1": {"Vzz_1e21_V_per_m2": -3.15, "asymmetry": 0.0, "isotope": "73Ge", "quadrupole_coupling_size_MHz": 14.9, "highest_NQR_line_MHz": 2.49}, "Ge2": {"Vzz_1e21_V_per_m2": -4.23, "asymmetry": 0.18, "isotope": "73Ge", "quadrupole_coupling_size_MHz": 20.0, "highest_NQR_line_MHz": 3.33}}}, "ground_state": {"method": "r²SCAN", "program": "dft", "energy_above_hull_meV_per_atom": 2, "magnetic_order": "none"}, "notes_on_the_results": {"notes": ["At Mg, Rh1, Rh2, Rh3, Ge1 and Ge2, a coarser mesh of k-points may change the gradient by up to a quarter, or by 0.04 × 10²¹ V/m² where it is small.", "Where the asymmetry is near 1, Vzz's sign and axis say little."]}, "run_times": {"this_property": ["r²SCAN single point with electric field gradients (10 atoms, 2,250 k-points): 31 s on 16 vCPUs (AMD EPYC).", "r²SCAN single point with electric field gradients (10 atoms, 968 k-points): 55 s on 4 vCPUs (AMD EPYC).", "Together these used 12 vCPU-minutes."]}}